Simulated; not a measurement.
{"formula": "LaBiSnO6", "space_group": "P-31c", "property": "elastic stiffness", "method": {"name": "r²SCAN, from the stresses under strains of about 1% with the atoms relaxed, at 0 K", "program": "dft", "known_error": "In our tests of r²SCAN on semiconductors and insulators without moments, the bulk modulus was typically 6% from the measured one (167 crystals), and the shear modulus 4%, mostly too high (57)."}, "notes": ["The constants are the independent ones, in Voigt's notation, with x along a and y in the plane of a and b.", "The first three moduli are a polycrystal's, as Hill's means of Reuss's and Voigt's bounds, and they give the sound speeds and the Debye temperature. The hydrostatic bulk modulus is a single crystal's, in the limit of zero pressure. The minimum conductivity is Cahill's estimate of what vibrations alone would carry in the same solid fully disordered, at high temperature, and isn't the crystal's.", "An elastically stable crystal can still have unstable vibrations.", "The values leave out spin–orbit coupling.", "The remaining notes are on the crystal's structure and ground state.", "The gap in r²SCAN is typically 20 to 30% too narrow, by our tests."], "structure": {"cell": {"a": 5.469, "c": 10.428}, "sites": [["La", "2b", 0, 0, 0], ["Bi", "2c", "1/3", "2/3", 0.25], ["Sn", "2d", "2/3", "1/3", 0.25], ["O", "12i", 0.0045, 0.3656, 0.64]], "relaxed_in": "r²SCAN", "starting_structure": "a calculated one from the Alexandria database"}, "values": {"bulk_modulus_GPa": 128, "shear_modulus_GPa": 51.1, "young_modulus_GPa": 135, "poisson_ratio": 0.32, "elastically_stable": true, "elastic_constants_GPa": {"C11": 230, "C12": 121, "C13": 89.4, "C33": 143, "C44": 56.9, "C15": 18.0}, "density_g_per_cm3": 6.92, "hydrostatic_bulk_modulus_GPa": 123, "bulk_modulus_bounds_GPa": [123, 134], "shear_modulus_bounds_GPa": [48.3, 53.9], "universal_anisotropy_index": 0.67, "bulk_over_shear_modulus": 2.51, "young_moduli_along_x_y_z_GPa": [139, 139, 97.7], "linear_compressibilities_along_x_y_z_per_TPa": [1.57, 1.57, 5.03], "longitudinal_sound_speed_km_per_s": 5.33, "transverse_sound_speed_km_per_s": 2.72, "mean_sound_speed_km_per_s": 3.05, "debye_temperature_K": 368, "minimum_lattice_thermal_conductivity_W_per_m_K": 0.98}, "ground_state": {"method": "r²SCAN", "program": "dft", "energy_above_hull_meV_per_atom": 36, "magnetic_order": "none"}, "run_times": {"this_property": ["r²SCAN relaxation in a fixed cell for the elastic constants, 5 runs (18 atoms, 75 k-points): from 11 s (3 steps) to 19 s (5 steps) on 16 vCPUs (AMD EPYC), summing to 80 s."]}}